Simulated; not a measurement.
{"formula": "Au3Bi", "space_group": "P6_3/mmc", "property": "Mössbauer parameters", "of": {"nucleus": "197Au"}, "method": {"name": "r²SCAN", "program": "dft", "known_error": "Those of linear gold(I) were 11 to 38% too small, and those of square-planar gold(III) up to 1.9 mm/s off, most of all where the measured one is near zero."}, "notes": ["Spin–orbit coupling is left out, which can move the gradients at and beside Au and Bi. In our tests it moved some heavy elements' by next to nothing, and Bi's in Bi₂Se₃ by over half."], "values": {"sites": {"Au": {"isomer_shift_mm_per_s": null, "quadrupole_splitting_mm_per_s": -1.01, "Vzz_1e21_V_per_m2": -9.13, "asymmetry": 0.5, "Vzz_axis": "along c"}}}, "structure": {"cell": {"a": 6.531, "c": 4.527}, "sites": [["Au", "6h", 0.8453, 0.6906, 0.25], ["Bi", "2c", "1/3", "2/3", 0.25]], "relaxed_in": "r²SCAN", "starting_structure": "a calculated one from the Alexandria database"}, "ground_state": {"method": "r²SCAN", "program": "dft", "energy_above_hull_meV_per_atom": 80, "magnetic_order": "none"}, "notes_on_the_results": {"notes": ["The parameters are for atoms at rest. Velocities are for the γ ray of 77.3 keV. The splitting has the sign of eQVzz, for the ground level's tabulated quadrupole moment Q of +547 mb (Stone, IAEA, INDC(NDS)-0833, 2021).", "At Au the isomer shift comes out as +0.87 mm/s.", "By Löwdin's projections in the DFT code, Au's d orbitals hold 9.75 electrons, and dxy + dx²−y² − (dxz + dyz)/2 − dz² is +0.03, with z along the axis of Vzz. These counts move charge from anions to cations, so they compare only between sites with like neighbours, and to about 0.03 electron. A positive imbalance makes Vzz more positive, but uneven p orbitals, which aren't counted, often outweigh it.", "The isomer shift is against a source in Pt, from the density at the nucleus by a straight line that is fitted to the measured shifts of 12 sites. It misses those by nearly a fifth of their range, so the shift isn't given as a value.", "The remaining notes are on the crystal's structure and ground state.", "Another structure of this formula, one from Alexandria in space group C2/m, lies 19 meV per atom below the crystal."]}, "run_times": {"this_property": ["r²SCAN single point with electric field gradients (8 atoms, 3,042 k-points): 1.9 min on 4 vCPUs (Intel Xeon).", "r²SCAN single point with electric field gradients on a coarser k-mesh as a check (8 atoms, 1,400 k-points): 57 s on 4 vCPUs (Intel Xeon).", "r²SCAN single point (8 atoms, 704 k-points): 16 s on 4 vCPUs (AMD EPYC).", "Together these used 13 vCPU-minutes."]}}